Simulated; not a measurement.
{"formula": "Rb3PaO4", "space_group": "P2/c", "property": "relaxed structure and formation energy", "method": {"name": "r²SCAN", "program": "dft", "known_error": "On compounds of Pa to Cm in our tests, with or without rVV10, it missed over 50 measured formation enthalpies by 0.07 to 0.08 eV per atom and 147 volumes by 2.2% on average. Its competing phases and elements may have used any of our builds. Put on one zero, their energies agreed within 0.13 meV per atom in nine of ten, but about one magnetic run in fifty ended in another state."}, "notes": ["A learned potential took the relaxation's first steps, and DFT finished it. No distortion of lower symmetry was looked for, except any that an order of spins or orbitals brings, so the crystal may be unstable against one.", "The values with spin–orbit coupling rest on a further run, with no atom moved. All the others leave it out. With Pa to Cm we haven't tested the coupling's effect on the formation energy against measurement, and it can differ much between functionals and between programs.", "The hull is built from a list of measured and predicted phases of these elements, in the same method. Most of those were relaxed by a learned potential and then loosely by DFT, which in a few left the potential's cell as it was.", "In our tests the cohesive energies of Th to Cm missed by up to 1 eV per atom.", "A label such as Rb1 counts that element's sites, in the structure's order.", "The formation energy is relative to bcc Rb, tetragonal Pa and O₂ molecules.", "Few compounds of Pa have been made, so a missing competing phase is likelier than usual.", "Protactinium has no stable isotope, so this crystal is radioactive.", "Where empty 5f levels set the gap, that in r²SCAN can be far narrower than a hybrid functional's, and we haven't tested it against measurement.", "With spin–orbit coupling a gap in r²SCAN is usually too narrow, so it needn't be nearer the real one than the gap without."], "structure": {"cell": {"a": 6.919, "b": 7.826, "c": 6.394, "beta": 108.93}, "sites": [["Rb", "2e", 0, 0.1185, 0.25], ["Rb", "2e", 0, 0.6265, 0.25], ["Rb", "2f", 0.5, 0.3886, 0.25], ["Pa", "2f", 0.5, 0.8867, 0.25], ["O", "4g", 0.2963, 0.3002, 0.572], ["O", "4g", 0.3288, 0.0861, 0.0044]], "relaxed_in": "r²SCAN", "before_relaxation": {"source": "a guess, made by putting other elements into another crystal's structure, and relaxing or resizing it with learned potentials", "space_group": "P2/c", "cell": {"a": 6.923, "b": 7.854, "c": 6.373, "beta": 108.8}, "sites": [["Rb", "2e", 0, 0.1202, 0.25], ["Rb", "2e", 0, 0.6324, 0.25], ["Rb", "2f", 0.5, 0.3891, 0.25], ["Pa", "2f", 0.5, 0.8869, 0.25], ["O", "4g", 0.2977, 0.3001, 0.5712], ["O", "4g", 0.3281, 0.0855, 0.0041]]}}, "values": {"formation_energy_eV_per_atom": -2.624, "energy_above_hull_meV_per_atom": 0, "cohesive_energy_eV_per_atom": 5.12, "band_gap_eV": 3.6, "gap_is_direct": false, "least_direct_gap_eV": 3.71, "density_g_per_cm3": 5.59, "volume_Å3_per_atom": 20.47, "magnetic_order": "none", "formation_energy_with_spin_orbit_eV_per_atom": -2.637, "band_gap_with_spin_orbit_eV": 3.39, "least_direct_gap_with_spin_orbit_eV": 3.45, "dimensions_of_bonding": 3, "is_polar": false, "nearest_neighbours_Å": {"Pa–O": 2.09, "Rb–O": 2.71}, "neighbours": {"Rb1": "6 O (2 at 2.78, 2 at 2.83 and 2 at 3.17 Å)", "Rb2": "6 O (2 at 2.71, 2 at 3.24 and 2 at 3.50 Å, the nearest two 156° apart)", "Rb3": "6 O (2 at 2.86, 2 at 2.88 and 2 at 2.93 Å)", "Pa": "6 O (2 at 2.09, 2 at 2.26 and 2 at 2.31 Å) [PaO₆ octahedron, uneven bonds, angles 74 to 99°]", "O1": "1 Pa at 2.09 Å and 5 Rb (4 at 2.71 to 2.93 and 1 at 3.50 Å)", "O2": "2 Pa at 2.26 and 2.31 Å (106° apart) and 4 Rb at 2.83 to 3.24 Å"}, "shortest_distances_of_other_pairs_Å": {"Rb–Rb": 3.64, "Pa–Pa": 3.66, "Rb–Pa": 3.86}, "lowest_mixture_of_other_formulas": [{"formula": "Rb5PaO5", "space_group": "C2/c", "share_of_atoms": 0.688, "formation_energy_eV_per_atom": -2.203, "structure_is_by_analogy": true}, {"formula": "RbPaO3", "space_group": "Pm-3m", "share_of_atoms": 0.312, "formation_energy_eV_per_atom": -3.357, "structure_is_from": "the Materials Project"}], "energy_above_that_mixture_meV_per_atom": -61}, "notes_on_the_results": {"notes": ["Through its 6 O, Pa shares edges with 2 Pa. That count leaves out Rb.", "Another structure of this formula, one from Alexandria in space group Cmmm, lies 36 meV per atom above the crystal.", "The relaxed crystal is itself among the listed phases, one built by analogy with a form of Rb₃PuO₄.", "No moments survive from a start with parallel spins.", "The band gap is indirect, from a point near k = (0.43, 0, −0.44) to Γ. The least direct gap lies at a point near k = (0.33, 0, −0.28). Here k is in the reciprocal axes of the conventional cell."]}, "run_times": {"relaxation_and_ground_state": ["The learned potential PET-MAD, first guess at the structure, which DFT may not use (16 atoms): 17 s on 4 vCPUs (AMD EPYC).", "r²SCAN single point, 2 runs (16 atoms): 11 s (20 k-points) and 27 s (36 k-points, spin-polarised) on 4 vCPUs (Intel Xeon).", "r²SCAN single point (16 atoms, 120 k-points): 14 s on 16 vCPUs (Intel Xeon).", "r²SCAN relaxation (16 atoms, 36 k-points, 6 steps): 10 s on 16 vCPUs (Intel Xeon).", "r²SCAN single point with band energies, 2 runs (16 atoms, 36 k-points): 11 s (bands at 99 k-points) and 13 s (bands at 54 k-points) on 16 vCPUs (Intel Xeon).", "r²SCAN single point with band energies (16 atoms, 36 k-points, bands at 22 k-points): 21 s on 4 vCPUs (Intel Xeon).", "r²SCAN+SOC single point with band energies, 2 runs (16 atoms, 20 k-points): 15 s (bands at 14 k-points) and 19 s (with a search for the band edges over many further k-points) on 16 vCPUs (Intel Xeon).", "Together these used 27 vCPU-minutes."]}}